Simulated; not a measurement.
{"series": "Core levels after a step on hydroxylated wurtzite ZnO(0001), with 5.6 bridging OH per nm²: ZnL₂ binds at O–H and loses L as HL", "what_changes": "the ligand L", "about": "These values are gathered from the members' own records, and the series may have further members that aren't given here. A pair of members is compared in the methods that have both. The methods disagree on it if two put it in opposite orders, each by more than any stated margin, and it's otherwise too close to tell if one is within that margin. Signs are counted likewise. A percentage is null where the mean size is within the margin. Agreement between methods doesn't show that they're right.", "quantities": [{"quantity": "Zn 2p3/2 binding energy from the clean face's vacuum level, in eV", "methods_and_checks": ["Plane-wave PAW DFT in VASP 6.6.1, as the difference of total energies with and without a core hole, corrected on a surface for the hole's periodic images. Each functional takes the same structure, which r²SCAN+rVV10 in our DFT code relaxed, mostly from a learned potential's proposal. Each element's binding energies are tied to one measured line, so the functionals' agreement on their size shows little, and it's their changes between members that test them. The runs have a frozen core, and on our test molecules r²SCAN's 2p shifts of Al, Si, P and S were on average 6 to 7% larger than all-electron PySCF's, by up to 0.6 eV, and some metals' were off by as large a share or more. A small shift whose initial- and final-state parts nearly cancel can be off by a larger one. A member with unlike atoms of an element gives the sort that its note names. Unless the quantity names an element, that atom can be of another element from one member to the next, as the one that binds comes first. Outside metals each face has its own zero, its vacuum level, so a change of binding energy between faces includes that of their potentials, and spectra wouldn't show it as it stands. Members can differ in their site and coverage, and their own records have the known errors."], "members": [{"member": "Et", "note": "2p3/2 of Zn in C2H5Zn, bonded to C, and to 2 O of the surface; its own record has a doubt; its sort is unchecked against measurements", "r²SCAN": 1024.8, "HSE06": 1024.87, "PBEsol": 1024.76}, {"member": "Me", "note": "2p3/2 of Zn in CH3Zn, bonded to C, and to 2 O of the surface; its own record has a doubt; its sort is unchecked against measurements", "r²SCAN": 1024.85, "HSE06": 1024.92, "PBEsol": 1024.84}], "agreement": {"margin": 0.1, "all methods": {"on_each_member's_sign": {"agree": 2, "disagree": 0}, "on_each_pair's_order": {"agree": 0, "disagree": 0, "too_close_to_tell": 1}}, "HSE06 against r²SCAN": {"on_each_member's_sign": {"agree": 2, "disagree": 0}, "on_each_pair's_order": {"agree": 0, "disagree": 0, "too_close_to_tell": 1}, "mean_difference": 0.07, "mean_absolute_difference_as_percent_of_the_mean_size": 0.0, "mean_absolute_difference_in_changes_between_members_as_percent_of_their_mean_size": null}, "PBEsol against r²SCAN": {"on_each_member's_sign": {"agree": 2, "disagree": 0}, "on_each_pair's_order": {"agree": 0, "disagree": 0, "too_close_to_tell": 1}, "mean_difference": -0.025, "mean_absolute_difference_as_percent_of_the_mean_size": 0.0, "mean_absolute_difference_in_changes_between_members_as_percent_of_their_mean_size": null}}}, {"quantity": "C 1s binding energy from the clean face's vacuum level, in eV", "methods_and_checks": ["Plane-wave PAW DFT in VASP 6.6.1, as the difference of total energies with and without a core hole, corrected on a surface for the hole's periodic images. Each functional takes the same structure, which r²SCAN+rVV10 in our DFT code relaxed, mostly from a learned potential's proposal. Each element's binding energies are tied to one measured line, so the functionals' agreement on their size shows little, and it's their changes between members that test them. The runs have a frozen core, and on our test molecules r²SCAN's 2p shifts of Al, Si, P and S were on average 6 to 7% larger than all-electron PySCF's, by up to 0.6 eV, and some metals' were off by as large a share or more. A small shift whose initial- and final-state parts nearly cancel can be off by a larger one. A member with unlike atoms of an element gives the sort that its note names. Unless the quantity names an element, that atom can be of another element from one member to the next, as the one that binds comes first. Outside metals each face has its own zero, its vacuum level, so a change of binding energy between faces includes that of their potentials, and spectra wouldn't show it as it stands. Members can differ in their site and coverage, and their own records have the known errors."], "members": [{"member": "Et", "note": "1s of C in C2H5Zn, bonded to 2 H, C and Zn; its own record has a doubt; its sort is unchecked against measurements", "r²SCAN": 287.17, "HSE06": 287.21, "PBEsol": 287.29}, {"member": "Me", "note": "1s of C in CH3Zn, bonded to 3 H and Zn; its own record has a doubt; its sort is unchecked against measurements", "r²SCAN": 287.11, "HSE06": 287.14, "PBEsol": 287.22}], "agreement": {"margin": 0.1, "all methods": {"on_each_member's_sign": {"agree": 2, "disagree": 0}, "on_each_pair's_order": {"agree": 0, "disagree": 0, "too_close_to_tell": 1}}, "HSE06 against r²SCAN": {"on_each_member's_sign": {"agree": 2, "disagree": 0}, "on_each_pair's_order": {"agree": 0, "disagree": 0, "too_close_to_tell": 1}, "mean_difference": 0.035, "mean_absolute_difference_as_percent_of_the_mean_size": 0.0, "mean_absolute_difference_in_changes_between_members_as_percent_of_their_mean_size": null}, "PBEsol against r²SCAN": {"on_each_member's_sign": {"agree": 2, "disagree": 0}, "on_each_pair's_order": {"agree": 0, "disagree": 0, "too_close_to_tell": 1}, "mean_difference": 0.115, "mean_absolute_difference_as_percent_of_the_mean_size": 0.0, "mean_absolute_difference_in_changes_between_members_as_percent_of_their_mean_size": null}}}, {"quantity": "shift from the substrate's own line, of a surface atom that the species has changed, in eV", "methods_and_checks": ["Plane-wave PAW DFT in VASP 6.6.1, as the difference of total energies with and without a core hole, corrected on a surface for the hole's periodic images. Each functional takes the same structure, which r²SCAN+rVV10 in our DFT code relaxed, mostly from a learned potential's proposal. Each element's binding energies are tied to one measured line, so the functionals' agreement on their size shows little, and it's their changes between members that test them. The runs have a frozen core, and on our test molecules r²SCAN's 2p shifts of Al, Si, P and S were on average 6 to 7% larger than all-electron PySCF's, by up to 0.6 eV, and some metals' were off by as large a share or more. A small shift whose initial- and final-state parts nearly cancel can be off by a larger one. A member with unlike atoms of an element gives the sort that its note names. Unless the quantity names an element, that atom can be of another element from one member to the next, as the one that binds comes first. Outside metals each face has its own zero, its vacuum level, so a change of binding energy between faces includes that of their potentials, and spectra wouldn't show it as it stands. Members can differ in their site and coverage, and their own records have the known errors."], "members": [{"member": "Et", "note": "1s of surface O bonded to 3 Zn, and to Zn of the species; its own record has a doubt; its sort is unchecked against measurements. Its polar slab has a field that, by a PBEsol test of one ending, lowers the top's lines against the substrate's own by roughly 0.2 eV, which can be most of a shift.", "r²SCAN": -0.71, "HSE06": -0.66, "PBEsol": -0.69}, {"member": "Me", "note": "1s of surface O bonded to 3 Zn, and to Zn of the species; its own record has a doubt; its sort is unchecked against measurements. Its polar slab has a field that, by a PBEsol test of one ending, lowers the top's lines against the substrate's own by roughly 0.2 eV, which can be most of a shift.", "r²SCAN": -0.56, "HSE06": -0.52, "PBEsol": -0.54}], "agreement": {"margin": 0.1, "all methods": {"on_each_member's_sign": {"agree": 2, "disagree": 0}, "on_each_pair's_order": {"agree": 1, "disagree": 0}}, "HSE06 against r²SCAN": {"on_each_member's_sign": {"agree": 2, "disagree": 0}, "on_each_pair's_order": {"agree": 1, "disagree": 0}, "mean_difference": 0.045, "mean_absolute_difference_as_percent_of_the_mean_size": 7.1, "mean_absolute_difference_in_changes_between_members_as_percent_of_their_mean_size": 6.7}, "PBEsol against r²SCAN": {"on_each_member's_sign": {"agree": 2, "disagree": 0}, "on_each_pair's_order": {"agree": 1, "disagree": 0}, "mean_difference": 0.02, "mean_absolute_difference_as_percent_of_the_mean_size": 3.1, "mean_absolute_difference_in_changes_between_members_as_percent_of_their_mean_size": 0.0}}}]}